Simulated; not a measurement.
{"formula": "PuF5", "space_group": "I4/m", "property": "relaxed structure and formation energy", "method": {"name": "r²SCAN+rVV10", "program": "dft", "known_error": "On compounds of Pa to Cm in our tests, with or without rVV10, it missed over 50 measured formation enthalpies by 0.07 to 0.08 eV per atom and 147 volumes by 2.2% on average."}, "notes": ["A learned potential took the relaxation's first steps, and DFT finished it. No distortion of lower symmetry was looked for, except any that an order of spins or orbitals brings, so the crystal may be unstable against one.", "The values with spin–orbit coupling rest on a further run, with no atom moved and the spins started along c. All the others leave it out. With Pa to Cm we haven't tested the coupling's effect on the formation energy against measurement, and it can differ much between functionals and between programs.", "The hull is built from a list of measured and predicted phases of these elements, in the same method. Most of those were relaxed by a learned potential and then loosely by DFT, which in a few left the potential's cell as it was.", "In our tests the cohesive energies of Th to Cm missed by up to 1 eV per atom.", "The density takes Pu's mass number as 244.", "A label such as F1 counts that element's sites, in the structure's order.", "A partly filled 5f shell has several states in r²SCAN, and a calculation can end in one that is up to 0.1 eV per atom above the lowest, with another gap and another ranking of the magnetic orders.", "The moments on plutonium are the spins alone, without the orbital moment, which opposes the spin and is usually as large or larger. The real moments on plutonium, and their order, may be quite different, or they may vanish.", "Plutonium has no stable isotope, so this crystal is radioactive.", "Its gap is called direct or indirect in the zone of the magnetic cell, which is twice as large as the crystal's primitive cell and folds its bands. r²SCAN puts the filled 5f levels of plutonium too high and the empty ones too low, so the real gap may be much wider than r²SCAN's, as it was by 1.5 to 2 eV in our tests of three dioxides.", "r²SCAN+rVV10 can choose the wrong magnetic order, or give one to a crystal that really has none."], "values": {"formation_energy_eV_per_atom": -3.376, "energy_above_hull_meV_per_atom": 2, "cohesive_energy_eV_per_atom": 4.73, "band_gap_eV": 1.5, "gap_is_direct": true, "least_direct_gap_eV": 1.5, "density_g_per_cm3": 6.39, "volume_Å3_per_atom": 14.68, "magnetic_order": "antiferromagnetic", "kind_of_order_is_decided_in_this_method": true, "net_moment_μB_per_formula_unit": 0.0, "formation_energy_with_spin_orbit_eV_per_atom": -3.441, "band_gap_with_spin_orbit_eV": 1.5, "dimensions_of_bonding": 1, "is_polar": false, "nearest_neighbours_Å": {"Pu–F": 2.0}, "neighbours": {"Pu": "6 F (4 at 2.00 and 2 at 2.21 Å) [PuF₆ octahedron, uneven bonds]", "F1": "2 Pu at 2.21 Å (180° apart)", "F2": "1 Pu at 2.00 Å"}, "lowest_mixture_of_other_formulas": [{"formula": "PuF6", "space_group": "Pnma", "share_of_atoms": 0.583, "formation_energy_eV_per_atom": -3.0, "structure_is_from": "Alexandria"}, {"formula": "PuF4", "space_group": "C2/c", "share_of_atoms": 0.417, "formation_energy_eV_per_atom": -3.907, "structure_is_from": "the Materials Project"}], "energy_above_that_mixture_meV_per_atom": 2}, "structure": {"cell": {"a": 6.314, "c": 4.419}, "sites": [["Pu", "2a", 0, 0, 0], ["F", "2b", 0, 0, 0.5], ["F", "8h", 0.1104, 0.2974, 0]], "relaxed_in": "r²SCAN+rVV10", "before_relaxation": {"source": "a calculated one, made by putting other elements into a structure from the Materials Project or the Crystallography Open Database and relaxing it with the learned potential PET-OMat", "space_group": "I4/m", "cell": {"a": 6.99, "c": 4.484}, "sites": [["Pu", "2a", 0, 0, 0], ["F", "2b", 0, 0, 0.5], ["F", "8h", 0.0957, 0.2704, 0]]}}, "notes_on_the_results": {"notes": ["Through its 6 F, Pu shares corners with 2 Pu (Pu–F–Pu 180°).", "The strongest bonds, judged by their lengths, form chains, and the shortest contact between those is F–F at 2.77 Å.", "The formation energy is relative to distorted δ-Pu (not its usual form, antiferromagnetic in r²SCAN+rVV10, unlike the real metal) and F₂ molecules.", "Another structure of this formula, one built by analogy with a form of UF₅, in space group I-42d, lies 59 meV per atom above the crystal."]}, "run_times": {"relaxation_and_ground_state": ["r²SCAN+rVV10 single point, 12 runs: from 14 s (6 atoms, 96 k-points, light settings) to 71 s (24 atoms, 3×3×3 k-mesh, spin-polarised, light settings) on 4 vCPUs (Intel Xeon), summing to 7.3 min.", "r²SCAN+rVV10 single point, 15 runs (spin-polarised): from 15 s (12 atoms, 48 k-points, light settings) to 76 s (12 atoms, 128 k-points, light settings) on 16 vCPUs (Intel Xeon), summing to 8.4 min.", "r²SCAN+rVV10 relaxation, 2 runs (6 atoms, 96 k-points, spin-polarised): 73 s (2 steps) and 3.0 min (9 steps) on 4 vCPUs (Intel Xeon).", "r²SCAN+rVV10 relaxation, 3 runs (spin-polarised): from 36 s (6 atoms, 648 k-points, 2 steps) to 3.0 min (12 atoms, 324 k-points, 3 steps) on 16 vCPUs (Intel Xeon), summing to 4.3 min.", "r²SCAN+rVV10 single point with band energies, 3 runs (12 atoms, spin-polarised): from 35 s (40 k-points, bands at 12 k-points) to 1.8 min (324 k-points, bands at 215 k-points) on 16 vCPUs (Intel Xeon), summing to 4.0 min.", "r²SCAN+rVV10+SOC single point with band energies (12 atoms, 40 k-points, bands at 12 k-points): 2.3 min on 16 vCPUs (Intel Xeon).", "Together these used 5.8 vCPU-hours."]}}